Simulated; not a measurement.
{"material": "amorphous Sc₀.₇Nb₀.₃O₁.₈ on GaN", "family": "amorphous insulators on GaN and silicon carbide", "design": {"channel": "GaN", "host": "Sc", "guest": "Nb", "share": 0.3, "nitrogen": 0}, "what": "one cell of amorphous Sc₀.₇Nb₀.₃O₁.₈", "formula": "Nb11Sc25O65", "method": "Quenched from the melt with the learned potential PET-MAD, which also gave the vibrations, and relaxed with its cell in r²SCAN (our DFT code). The gap with vibrations is from one snapshot, so its difference from the gap at rest is noisy. A gap is at Γ. It passes over one filled level for every 20 anions, and up to as many empty ones that are spread over fewer than ten atoms. The number of empty levels that are passed over is 0 in r²SCAN, 0 in HSE06, and in dielectric-dependent PBE0 0 at rest and 1 in the snapshot. So those four gaps may not all end on the same level. With no empty level passed over in each, and the same filled ones, the gaps would be 3.58, 4.64, 5.30 and 4.91 eV. Our DFT code is version 0.2.0, and VASP is version 6.6.1, in our patched build r10. PET-MAD gives forces in two ways, as the gradient of its energy and by a quicker direct prediction, which needn't agree with it. This cell was quenched with the gradient, and the glasses in the method's own check against measurements with the direct forces. The optical permittivity is from r²SCAN in VASP.", "check_against_measurements": {"summary": "Barriers for holes were compared with 18 photoemission values from three groups, mostly of simple oxides on GaN. A change of insulator within one group's values was 0.63 eV off, against 1.03 eV for predicting no change, but among the metal oxides alone it was hardly better than predicting no change. Barriers for electrons failed the same check (1.6 eV off, no better than no change), and oxynitrides, the interface's own dipole and the other properties are unchecked.", "properties": {"barrier for holes": {"bar": "missed, with an error in a change of 0.63 eV, where 0.5 was allowed and predicting no change gives 1.03", "least_change_taken_as_resolved": "0.65 eV"}}, "failed": {"barrier for electrons": "an error in a change of 1.63 eV, against a bar of 0.50 and 1.60 for predicting no change"}}, "known_limit": "Against 12 measured cases on GaN and SiC, ten of this method's conduction edges were within about 0.8 eV, as often high as low. MgO's was about 3 eV too low, and that of an oxide of Al and Ti 1.5 eV too high. So a change in the barrier for electrons between insulators was no better than predicting none.", "caveats": ["By our own rule, a cell is partly crystallised if its cations' strongest Bragg peak is over half a perfect crystal's. Glassy ones have 0.15 to 0.4 of it, and some lie between.", "The hybrid's gaps of these glasses can miss those of real films by about 2 eV either way. Silica's is 9.9 eV against a measured 8.9 (Afanas'ev and Stesmans, 2000), and MgO's barriers on GaN are 2.3 eV for holes and 0.1 for electrons, against a measured 1.2 and 2.8 (Supardan and colleagues, 2019)."], "quench_ps": 13.8, "partly_crystallised": false, "density_g_cm3": 3.992, "optical_permittivity_zz": 4.204, "gap_ev": {"r2scan": 3.577, "hse06": 4.638, "dielectric_dependent_pbe0": 5.298, "dielectric_dependent_pbe0_with_vibrations": 5.06}, "cations": {"Nb": {"anions_around": 5.727, "median_bond_angstrom": 1.958}, "Sc": {"anions_around": 6.04, "median_bond_angstrom": 2.127}}, "largest_force_left_ev_angstrom": 0.018, "structure_from_learned_potential": {"lattice_angstrom": [[11.0, 0.0, 0.0], [0.0, 11.0, 0.0], [0.0, 0.0, 11.0]], "sites_fractional": [["Nb", 0.1677, 0.1027, 0.9446], ["Nb", 0.8837, 0.044, 0.0328], ["O", 0.7256, 0.9187, 0.6904], ["Sc", 0.7341, 0.8623, 0.2673], ["Sc", 0.3286, 0.6126, 0.5777], ["O", 0.3635, 0.3134, 0.6953], ["O", 0.6959, 0.5258, 0.3818], ["Sc", 0.6254, 0.1193, 0.4399], ["O", 0.5899, 0.4169, 0.7411], ["O", 0.4771, 0.2454, 0.166], ["Nb", 0.7554, 0.728, 0.9575], ["O", 0.9276, 0.4293, 0.3314], ["O", 0.448, 0.91, 0.7442], ["Sc", 0.705, 0.0979, 0.74], ["Sc", 0.4222, 0.0654, 0.1912], ["Sc", 0.9744, 0.2182, 0.746], ["Sc", 0.0611, 0.6554, 0.6547], ["O", 0.7967, 0.1888, 0.3868], ["O", 0.5705, 0.7445, 0.2957], ["O", 0.0154, 0.5194, 0.5276], ["Nb", 0.93, 0.1164, 0.4643], ["O", 0.1394, 0.4986, 0.9465], ["O", 0.3919, 0.8801, 0.2238], ["O", 0.8884, 0.082, 0.6293], ["O", 0.3132, 0.9152, 0.4506], ["O", 0.0292, 0.2153, 0.3286], ["O", 0.4931, 0.246, 0.4201], ["O", 0.8895, 0.6451, 0.043], ["Nb", 0.848, 0.8635, 0.5782], ["O", 0.2581, 0.6536, 0.4022], ["Sc", 0.3639, 0.3042, 0.3042], ["Sc", 0.4313, 0.0075, 0.9011], ["O", 0.4277, 0.6623, 0.7341], ["Sc", 0.461, 0.4307, 0.0824], ["Sc", 0.5017, 0.3281, 0.582], ["O", 0.0816, 0.817, 0.0278], ["O", 0.6752, 0.8012, 0.0873], ["O", 0.037, 0.1321, 0.0922], ["O", 0.7553, 0.0732, 0.9289], ["Sc", 0.133, 0.0646, 0.2592], ["Sc", 0.4683, 0.2884, 0.8424], ["O", 0.6377, 0.7322, 0.8297], ["O", 0.9561, 0.4187, 0.792], ["O", 0.5261, 0.0229, 0.0516], ["Sc", 0.3188, 0.8004, 0.7863], ["O", 0.2836, 0.4137, 0.1643], ["O", 0.9811, 0.8563, 0.6837], ["O", 0.748, 0.7288, 0.5523], ["O", 0.0832, 0.6012, 0.2162], ["O", 0.2056, 0.9592, 0.8539], ["Sc", 0.9823, 0.7554, 0.1758], ["O", 0.8407, 0.7242, 0.2943], ["Sc", 0.859, 0.6015, 0.4378], ["Sc", 0.1511, 0.827, 0.4413], ["O", 0.9841, 0.7436, 0.4925], ["O", 0.799, 0.2569, 0.7749], ["Sc", 0.4918, 0.7541, 0.1059], ["O", 0.4651, 0.4968, 0.5151], ["O", 0.5447, 0.5958, 0.0298], ["Nb", 0.0514, 0.383, 0.4391], ["O", 0.2015, 0.5269, 0.6782], ["O", 0.8762, 0.9286, 0.1617], ["O", 0.2127, 0.761, 0.6313], ["O", 0.3201, 0.6682, 0.1449], ["O", 0.0598, 0.0064, 0.4309], ["O", 0.9332, 0.3941, 0.0567], ["O", 0.004, 0.6684, 0.8259], ["Nb", 0.2394, 0.5613, 0.2484], ["Sc", 0.2308, 0.4085, 0.8073], ["Sc", 0.0235, 0.853, 0.8595], ["O", 0.4828, 0.7263, 0.5044], ["O", 0.379, 0.8242, 0.9686], ["O", 0.5555, 0.1303, 0.8425], ["O", 0.7967, 0.1683, 0.1272], ["O", 0.2113, 0.4086, 0.3867], ["O", 0.1277, 0.8605, 0.2589], ["O", 0.5859, 0.3394, 0.9798], ["O", 0.3866, 0.4467, 0.9058], ["O", 0.2462, 0.0296, 0.0932], ["O", 0.1278, 0.2455, 0.8435], ["Sc", 0.9121, 0.2912, 0.2012], ["Nb", 0.4635, 0.8734, 0.3971], ["Nb", 0.7695, 0.4282, 0.7479], ["Sc", 0.6293, 0.1743, 0.033], ["O", 0.2848, 0.1441, 0.2988], ["O", 0.627, 0.1917, 0.6066], ["O", 0.5604, 0.9493, 0.5182], ["O", 0.3295, 0.1665, 0.9187], ["O", 0.5735, 0.9996, 0.3008], ["O", 0.796, 0.4868, 0.6003], ["Sc", 0.534, 0.5666, 0.8504], ["Nb", 0.9774, 0.513, 0.9418], ["O", 0.8183, 0.9589, 0.4326], ["Nb", 0.547, 0.5862, 0.3868], ["O", 0.9929, 0.0555, 0.8818], ["Sc", 0.2414, 0.8403, 0.1065], ["Sc", 0.5756, 0.8087, 0.6592], ["O", 0.0142, 0.2596, 0.5614], ["O", 0.8517, 0.8627, 0.9273], ["O", 0.7645, 0.5472, 0.8736], ["O", 0.4619, 0.5004, 0.2694]]}, "structure_after_r2scan": {"lattice_angstrom": [[11.027, 0.022, 0.118], [0.022, 10.795, -0.019], [0.118, -0.019, 11.134]], "sites_fractional": [["Nb", 0.1661, 0.1036, 0.9426], ["Nb", 0.8823, 0.0441, 0.0314], ["O", 0.7201, 0.9194, 0.6893], ["Sc", 0.7334, 0.8629, 0.2687], ["Sc", 0.325, 0.6115, 0.5762], ["O", 0.3677, 0.3159, 0.6999], ["O", 0.6957, 0.5219, 0.3929], ["Sc", 0.627, 0.1168, 0.4391], ["O", 0.5945, 0.4219, 0.74], ["O", 0.4846, 0.2428, 0.1667], ["Nb", 0.752, 0.7244, 0.9602], ["O", 0.9253, 0.4379, 0.3396], ["O", 0.445, 0.9126, 0.7428], ["Sc", 0.703, 0.0976, 0.7411], ["Sc", 0.4214, 0.0631, 0.1885], ["Sc", 0.977, 0.2143, 0.7426], ["Sc", 0.058, 0.6553, 0.6592], ["O", 0.7975, 0.199, 0.3812], ["O", 0.5692, 0.7422, 0.2957], ["O", 0.0252, 0.5236, 0.5251], ["Nb", 0.9277, 0.1174, 0.4594], ["O", 0.1356, 0.4848, 0.9553], ["O", 0.3898, 0.8778, 0.2238], ["O", 0.8923, 0.0734, 0.6241], ["O", 0.311, 0.9192, 0.4487], ["O", 0.0246, 0.2194, 0.3224], ["O", 0.4931, 0.2426, 0.4239], ["O", 0.8893, 0.6465, 0.045], ["Nb", 0.8479, 0.8672, 0.5787], ["O", 0.2587, 0.6561, 0.3996], ["Sc", 0.3705, 0.3039, 0.3065], ["Sc", 0.4286, 0.0058, 0.9032], ["O", 0.4282, 0.6642, 0.7275], ["Sc", 0.4637, 0.4348, 0.0814], ["Sc", 0.5044, 0.3274, 0.5842], ["O", 0.0806, 0.8215, 0.0294], ["O", 0.6769, 0.802, 0.0921], ["O", 0.041, 0.1244, 0.0853], ["O", 0.759, 0.0791, 0.9269], ["Sc", 0.1325, 0.0659, 0.251], ["Sc", 0.4694, 0.2893, 0.8444], ["O", 0.6401, 0.7327, 0.8301], ["O", 0.9561, 0.4108, 0.8002], ["O", 0.5264, 0.0131, 0.0496], ["Sc", 0.3148, 0.8021, 0.7825], ["O", 0.2892, 0.4109, 0.1653], ["O", 0.9688, 0.8429, 0.6922], ["O", 0.744, 0.7348, 0.5472], ["O", 0.0867, 0.6017, 0.2149], ["O", 0.2049, 0.9581, 0.8526], ["Sc", 0.9813, 0.7565, 0.1758], ["O", 0.8411, 0.7232, 0.296], ["Sc", 0.8604, 0.6045, 0.4404], ["Sc", 0.1519, 0.8264, 0.4377], ["O", 0.9815, 0.7512, 0.4921], ["O", 0.8006, 0.256, 0.7625], ["Sc", 0.4938, 0.7627, 0.1036], ["O", 0.4585, 0.4926, 0.5107], ["O", 0.5509, 0.6002, 0.0269], ["Nb", 0.0534, 0.384, 0.4366], ["O", 0.2015, 0.5274, 0.6836], ["O", 0.8747, 0.9298, 0.1631], ["O", 0.2091, 0.7624, 0.6291], ["O", 0.3263, 0.6646, 0.1436], ["O", 0.0576, 0.009, 0.4242], ["O", 0.9238, 0.3925, 0.0684], ["O", 0.0159, 0.6633, 0.8342], ["Nb", 0.2417, 0.56, 0.2477], ["Sc", 0.233, 0.4079, 0.8102], ["Sc", 0.022, 0.8498, 0.8627], ["O", 0.4797, 0.7248, 0.5024], ["O", 0.3779, 0.8193, 0.9637], ["O", 0.5561, 0.1287, 0.8464], ["O", 0.7931, 0.1666, 0.1283], ["O", 0.2141, 0.4082, 0.3847], ["O", 0.1279, 0.8618, 0.2564], ["O", 0.5871, 0.3412, 0.9775], ["O", 0.3874, 0.4523, 0.9081], ["O", 0.2526, 0.0271, 0.0869], ["O", 0.1314, 0.2408, 0.8341], ["Sc", 0.8909, 0.2964, 0.2191], ["Nb", 0.4614, 0.8734, 0.3959], ["Nb", 0.7741, 0.4315, 0.7501], ["Sc", 0.6276, 0.1732, 0.0339], ["O", 0.2837, 0.1448, 0.2932], ["O", 0.6289, 0.1887, 0.6052], ["O", 0.5571, 0.9487, 0.5156], ["O", 0.3295, 0.1715, 0.9207], ["O", 0.5721, 0.9984, 0.2996], ["O", 0.8097, 0.5016, 0.6102], ["Sc", 0.5288, 0.5718, 0.8489], ["Nb", 0.9747, 0.5058, 0.9505], ["O", 0.8134, 0.9657, 0.4314], ["Nb", 0.5471, 0.5836, 0.3868], ["O", 0.9921, 0.0566, 0.8789], ["Sc", 0.2413, 0.8364, 0.1039], ["Sc", 0.5727, 0.8085, 0.6566], ["O", 0.0124, 0.2597, 0.557], ["O", 0.8501, 0.8626, 0.9318], ["O", 0.7711, 0.5455, 0.8804], ["O", 0.4679, 0.4956, 0.2683]]}, "run_times": ["r²SCAN and HSE06 on the channel's crystal in our DFT code (4 atoms): 11 s on 16 vCPUs (Intel Xeon).", "melt and quench of the insulator on the channel with PET-MAD, 10 runs (289 atoms): 1,295 to 3,880 s each on 16 vCPUs (AMD EPYC).", "r²SCAN relaxation of the stack in our DFT code, 10 runs (379 atoms): 426 to 874 s each on 16 vCPUs (AMD EPYC, Intel Xeon).", "melt, quench and vibrations of the glass with PET-MAD, on its energy's gradient, 6 runs (101 atoms): 2,980 to 3,266 s each on 4 vCPUs (AMD EPYC).", "r²SCAN relaxation of the glass in our DFT code, 6 runs (101 atoms): 115 to 374 s each on 16 vCPUs (AMD EPYC, Intel Xeon).", "levels of the glass in our DFT code, once with HSE06 and twice with dielectric-dependent PBE0, 6 runs (101 atoms): 223 to 520 s each on 16 vCPUs (AMD EPYC, Intel Xeon)."]}